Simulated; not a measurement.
{"formula": "BaFe(AsO4)2", "space_group": "C2/m", "property": "effective masses", "method": {"name": "r²SCAN+U without spin–orbit coupling or phonons, as the bare bands' conductivity masses, averaged over each edge's carriers at 300 K", "program": "The DFT code and BoltzTraP2 26.3.1"}, "notes": ["A carrier's mass is the harmonic mean over directions.", "The distance to the next band is the least at one k-point, among the states within 0.1 eV of the edge.", "The masses are averaged over magnetic domains.", "The moments are held in their order, which a real crystal may have lost at 300 K. Another order, even of nearly the same energy, can halve or double a heavy mass.", "These masses can depend strongly on the U, and with the same U two codes differed by a quarter in one of our tests. Real carriers in such a crystal may hop as small polarons, which are left out.", "The remaining notes are on the crystal's structure and ground state.", "In our tests on oxides, the gap in r²SCAN with a U missed measured ones by 0.5 eV on average, and was about as often too wide as too narrow.", "r²SCAN+U can choose the wrong magnetic order, or give one to a crystal that really has none."], "caution": "Some of these results are doubtful; see the notes after them.", "values": {"electron_mass_mₑ": 15, "electron_masses_by_direction_mₑ": {"along b": 11, "at 16° from a": 12, "at 16° from the normal to the ab plane": 40}, "electron_density_of_states_mass_mₑ": 11, "effective_density_of_conduction_states_at_300_K_per_cm3": 9.4e+20, "distance_to_the_next_conduction_band_of_its_spin_eV": 1.56, "hole_mass_mₑ": 9.5, "hole_masses_by_direction_mₑ": {"along [10−1]": 5.3, "along b": 9.3, "along [101]": 50}, "hole_density_of_states_mass_mₑ": 12, "effective_density_of_valence_states_at_300_K_per_cm3": 1.1e+21, "distance_to_the_next_valence_band_of_its_spin_eV": 0.11}, "structure": {"cell": {"a": 7.966, "b": 5.458, "c": 7.868, "beta": 96.43}, "sites": [["Ba", "2a", 0, 0, 0], ["Fe", "2c", 0, 0, 0.5], ["As", "4i", 0.3781, 0, 0.7026], ["O", "4i", 0.2302, 0, 0.5268], ["O", "4i", 0.3148, 0, 0.8967], ["O", "8j", 0.0009, 0.247, 0.3134]], "relaxed_in": "r²SCAN+U (U = 2.5 eV on Fe)", "starting_structure": "a calculated one, made by putting other elements into a structure from the Materials Project or the Crystallography Open Database and relaxing it with the learned potential PET-OMat"}, "ground_state": {"method": "r²SCAN+U", "program": "dft", "energy_above_hull_meV_per_atom": 65, "magnetic_order": "antiferromagnetic"}, "notes_on_the_results": {"notes": ["The gap of these bands, 0.61 eV, is well under HSE06's, 1.69, but HSE06 can overstate the gaps of such compounds, so either may be the nearer.", "The magnetic cell is twice as large as the crystal's primitive cell. That folds the bands, so the next band can be the same one, brought from another wavevector."], "on_the_method": {"known_error": "We have no test on magnets or on bands as narrow as its electrons' and holes', whose masses depend strongly on the functional and the U, and whose real carriers often hop as small polarons."}}, "run_times": {"this_property": ["r²SCAN+U single point with band energies, 6 runs (24 atoms, 120 k-points, spin-polarised): from 24 s (bands at 7 k-points) to 2.1 min (bands at 320 k-points) on 16 vCPUs (AMD EPYC), summing to 6.7 min.", "BoltzTraP2, band interpolation and Boltzmann transport (24 atoms, 12 bands, 343 irreducible k-points): 8 s on 4 vCPUs (AMD EPYC).", "Together these used 1.8 vCPU-hours."]}}